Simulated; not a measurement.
{"formula": "PrNi2In", "space_group": "Pmma", "property": "optical response and colour of a metal", "method": {"name": "r²SCAN", "program": "our DFT code", "known_error": "In our tests on 21 metals, its reflectance near 633 nm missed the measured one by 4 percentage points in the median, but by 19 to 28 in copper, TiN and AuAl₂, and in an earlier test by 38 in VN."}, "notes": ["The spectrum is that of independent particles, without local fields or spin–orbit coupling. The free electrons' damping isn't calculated, but taken as 0.1 eV. The transitions between bands are smeared by 0.1 eV, and their lifetimes, which would smooth peaks and dips, are left out.", "A reflectance is a flat surface's at normal incidence, and the colour is that of its mirror reflection in daylight. They and ε are means over polarisations. The film is free-standing and has that mean ε, and the sunlight is AM1.5G. The sphere is far smaller than the wavelength, and a value for a range is a mean over photon energy.", "The 4f electrons of Pr are held in the core, so every transition from or to them is missing.", "The lowest plasmon is taken as the first energy at which ε₁ rises through zero with an ε₂ under 2, or under 5 if that zero is sharp. The strongest peak of energy loss can lie far higher. Over 8 eV ε₁ often grazes zero, so the plasmon can be many eV wide, and another zero could have counted. Its energy hasn't been tested against measurement.", "The remaining notes are on the crystal's structure and ground state.", "Pr is calculated as trivalent, with its 4f electrons held in the core, so their moment and levels are left out. Its PAW file is pslibrary's, regenerated with an added f projector that was set by agreement with VASP."], "structure": {"cell": {"a": 5.208, "b": 4.062, "c": 7.152}, "sites": [["Pr", "2e", 0.25, 0, 0.2763], ["Ni", "2b", 0, 0.5, 0], ["Ni", "2e", 0.25, 0, 0.8964], ["In", "2f", 0.25, 0.5, 0.6637]], "relaxed_in": "r²SCAN", "starting_structure": "a calculated one from the Materials Project"}, "values": {"unscreened_plasma_energy_of_free_electrons_eV": 3.67, "least_unscreened_plasma_energy_over_polarisations_eV": 3.18, "polarisation_of_plasmon_and_onset": "along b", "lowest_plasmon_eV": 12.39, "interband_onset_eV": null, "reflectance_percent": {"450 nm": 54, "550 nm": 55, "633 nm": 54, "650 nm": 55}, "permittivity_at_633_nm": {"ε1": -1.9, "ε2": 18}, "interband_ε2": {"0.5 eV": 83, "0.75 eV": 57, "1 eV": 40, "1.25 eV": 31, "1.5 eV": 22, "2 eV": 18, "3 eV": 11, "5 eV": 6.3}, "plasmonic_quality_−ε1/ε2_at_633_nm": 0.11, "colour_CIELAB": {"L*": 79, "a*": -2, "b*": 0, "C*": 2}, "sunlight_absorbed_by_an_opaque_piece_percent": 39, "daylight_through_a_10_nm_film_percent": 24, "width_of_hyperbolic_range_eV": 0.0, "absorption_of_a_small_sphere_in_water_um2_per_um3": {"400 to 700 nm": 18, "700 to 1350 nm": 5.4}, "mean_interband_ε2_from_800_to_2500_nm": 44}, "ground_state": {"method": "r²SCAN", "program": "our DFT code", "energy_above_hull_meV_per_atom": 0, "magnetic_order_without_4f_moments": "none"}, "notes_on_the_results": {"notes": ["The free electrons' plasma energy is 3.67 eV (3.8 along a, 4.0 along b and 3.2 along c). The plasmon is given for light polarised along b, where the crystal conducts best. With the transitions between bands, the lowest plasmon lies at 12.39 eV, where that polarisation's ε₁ rises through zero and ε₂, with the free electrons' part, is 0.87.", "For light polarised along b, the ε₂ of the transitions between bands is already over 1 at 0.3 eV, the lowest energy that is looked at, so no onset is given. A clear window, in which it stays under 1 just above the plasmon, is looked for only where the plasmon lies under 5 eV.", "At 633 nm, by axis, ε is −3.9 + 20i along a, −3.2 + 16i along b and 1.3 + 18i along c. Depending on the polarisation, it reflects 58% along a, 55% along b and 50% along c, a contrast of 7 points by the unrounded values.", "The absorption of a small sphere of it in water has no strong, clear peak between 0.5 and 5 eV, but rises to 84 μm² per μm³ by 5 eV. The sphere's plasmon needs ε₁ near −3.5 and a small ε₂.", "From 1.87 eV to 2.39 eV, ε₁ is negative for one polarisation and positive for another. But to count as hyperbolic it has to be larger in size than ε₂ in both, and no such range is 0.05 eV wide. Within that stretch it comes nearest at 2.20 eV, where ε is −4.0 + 18i along a, −4.2 + 16i along b and 3.7 + 20i along c."]}, "run_times": {"this_property": ["Our DFT code, r²SCAN single point with independent-particle optics (8 atoms, 378 k-points, 75 empty bands): 25 min on 4 vCPUs (AMD EPYC)."]}}